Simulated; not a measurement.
{"formula": "CdBeSe2", "space_group": "Pna2_1", "property": "Seebeck coefficient against doping and temperature", "of": {"carriers": "electrons"}, "method": {"name": "Boltzmann equation at a constant relaxation time, on HSE06's bands with spin–orbit coupling, as our own script fitted them to its levels and r²SCAN's", "program": "The DFT code and BoltzTraP2 26.3.1", "known_error": "In our only tests with gaps over 1 eV in r²SCAN, on three oxides and TiCoSb, whose gaps reach 2.2 eV, it fell short of all 14 measured coefficients, typically by a third. Our checks add no k-points between the lines that a note describes, so a value can occasionally be off by several times what they show, above all where many bands cross near an edge, as in a supercell."}, "notes": ["Each mass is that of one parabolic band with as many electrons and the same conductivity or Seebeck coefficient.", "The values without an axis are for grains of all orientations side by side.", "While one sign of carrier conducts, the coefficient depends on how the relaxation time changes with energy, and not on its length. The second set of values has scattering in proportion to the density of states, which in doped crystals missed measurements by more, nearly always falling short, and sometimes had the wrong sign.", "The highest power factor is sought among the dopings of 10¹⁷ to 10²¹ per cm³ that give the coefficient the carriers' own sign, and leave the Fermi level within 0.5 eV of the gap.", "Doping only moves the Fermi level in the static crystal's bands, which is crude at 10²¹ per cm³. Phonon drag and polarons are left out, and whether the crystal can be so doped or so heated isn't calculated.", "The remaining notes are on the crystal's structure and ground state.", "The gap in r²SCAN is typically 20 to 30% too narrow, by our tests."], "structure": {"cell": {"a": 6.785, "b": 8.032, "c": 6.525}, "sites": [["Cd", "4a", 0.0887, 0.1227, 0], ["Be", "4a", 0.0719, 0.6258, 0.0014], ["Se", "4a", 0.0534, 0.5982, 0.6575], ["Se", "4a", 0.109, 0.1518, 0.5961]], "relaxed_in": "r²SCAN", "starting_structure": "a calculated one from the Alexandria database"}, "values": {"net_doping_per_cm3": [1e+18, 1e+19, 1e+20, 1e+21], "seebeck_coefficient_microvolt_per_K": {"300 K": [-282, -113, -30, null], "600 K": [-373, -187, -59, null], "900 K": [-429, -238, -88, null]}, "seebeck_coefficient_with_scattering_by_density_of_states_microvolt_per_K": {"300 K": [-235, -76, -9, null], "600 K": [-320, -137, -20, null], "900 K": [-370, -180, -34, null]}, "seebeck_coefficient_by_axis_microvolt_per_K": {"a": {"300 K": [-281, -112, -27, null], "600 K": [-370, -184, -53, null], "900 K": [-424, -232, -78, null]}, "b": {"300 K": [null, -114, -31, null], "600 K": [-375, -188, -62, null], "900 K": [-432, -240, -93, null]}, "c": {"300 K": [-283, -114, -30, null], "600 K": [-374, -188, -60, null], "900 K": [-431, -239, -89, null]}}, "conductivity_over_relaxation_time_1e18_per_ohm_m_s": {"300 K": [0.14, 1.4, 10, null], "600 K": [0.13, 1.3, 10, null], "900 K": [0.12, 1.2, 9.6, null]}, "conductivity_over_relaxation_time_by_axis_1e18_per_ohm_m_s": {"a": {"300 K": [0.12, 1.1, 8.1, null], "600 K": [0.11, 1.1, 7.8, null], "900 K": [0.1, 0.96, 7.3, null]}, "b": {"300 K": [null, 1.4, 11, null], "600 K": [0.14, 1.4, 11, null], "900 K": [0.13, 1.3, 11, null]}, "c": {"300 K": [0.16, 1.5, 12, null], "600 K": [0.15, 1.4, 11, null], "900 K": [0.14, 1.3, 11, null]}}, "fermi_level_above_the_conduction_band_bottom_eV": {"300 K": [-0.01, 0.08, 0.34, null], "600 K": [-0.09, 0.05, 0.33, null], "900 K": [-0.19, 0.0, 0.32, null]}, "conductivity_mass_in_electron_masses": {"300 K": [0.2, 0.21, 0.27, null], "600 K": [0.21, 0.22, 0.28, null], "900 K": [0.23, 0.24, 0.29, null]}, "seebeck_mass_in_electron_masses": {"300 K": [0.19, 0.19, 0.21, null], "600 K": [0.2, 0.2, 0.22, null], "900 K": [0.2, 0.2, 0.22, null]}, "highest_power_factor_over_relaxation_time_1e10_W_per_m_K2_s": {"300 K": 1.8, "600 K": 4.8, "900 K": 8.4}, "doping_at_that_power_factor_per_cm3": {"300 K": 8e+18, "600 K": 2e+19, "900 K": 4e+19}, "seebeck_coefficient_at_that_power_factor_microvolt_per_K": {"300 K": -130, "600 K": -137, "900 K": -140}, "gap_of_these_bands_eV": 2.69}, "ground_state": {"method": "r²SCAN", "program": "dft", "energy_above_hull_meV_per_atom": 26, "magnetic_order": "none"}, "notes_on_the_results": {"notes": ["The bands are r²SCAN's, corrected by a fit to HSE06's own levels at 38 k-points. Near the edges the fit misses a point that is left out of it by about 1 meV, on average.", "The bands have a gap of 2.69 eV, against a gap of 2.27 eV in r²SCAN with spin–orbit coupling.", "Within 0.3 eV of their bottom, the conduction bands have minima at Γ (one valley).", "The sums count the calculated bands' states within 1.2 eV of the band edges, with BoltzTraP2's limit on the Fermi function's argument (fd._FD_XMAX) set to 60. For the second set, our script finds the mean squared velocity at each energy in bins of 0.005 meV, on up to eight randomly shifted k-meshes.", "BoltzTraP2 interpolated the bands from 343 k-points that symmetry leaves distinct, and misses further points near the edges by about 1 meV. The crystal's lattice planes lie up to 8.0 Å apart, so each k-point near a band edge was put on a line of 12 across the zone, at right angles to those planes. As a check, the sums were repeated with lines of half as many, and with a Fourier series that is smoother from one line to the next, each time with other random shifts. That changes the given tables of Seebeck coefficients and conductivities by 4% or less, with a coefficient's size taken as at least 86 μV/K and at most 500. Any that it changes by over 5%, or doesn't give, is null, as is an axis's coefficient wherever its conductivity is. So is any mass or power factor that rests on one, or itself changes by over 10%, or whose best doping isn't settled.", "A Seebeck coefficient is also null where the Fermi level would lie over 0.5 eV beyond the gap, which wasn't calculated."]}, "run_times": {"this_property": ["r²SCAN+SOC single point with band energies, 5 runs (16 atoms, 36 k-points): from 13 s (bands at 4 k-points) to 73 s (bands at 54 k-points) on 16 vCPUs (AMD EPYC), summing to 3.3 min.", "Gaussian-process model of a hybrid's correction to the bands, 3 runs: 1 to 2 s each on 4 vCPUs (Intel Xeon), summing to 5 s.", "HSE06+SOC single point with band energies, 5 runs (16 atoms, 18 k-points, bands at 6 k-points, light settings): 2.6 to 3.0 min each on 32 vCPUs (AMD EPYC), summing to 14 min.", "r²SCAN+SOC single point with band energies, 4 runs (16 atoms, 36 k-points): from 2.8 min (bands at 63 k-points) to 6.7 min (bands at 64 k-points) on 16 vCPUs (Intel Xeon), summing to 18 min.", "BoltzTraP2, band interpolation and Boltzmann transport, 3 runs (16 atoms, 20 bands): from 25 s to 63 s (both of those: 343 irreducible k-points) on 4 vCPUs (AMD EPYC), summing to 2.4 min.", "BoltzTraP2, band interpolation and search for valleys (16 atoms, 20 bands, 94 irreducible k-points): 5 s on 4 vCPUs (AMD EPYC).", "Together these used 13 vCPU-hours."]}}